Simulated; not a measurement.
{"material": "amorphous Ti₀.₉Lu₀.₁O₁.₉₅ on monolayer MoSe₂", "family": "amorphous insulators on monolayer channels", "design": {"channel": "MoSe2", "host": "Ti", "guest": "Lu", "share": 0.1, "nitrogen": 0}, "what": "one periodic stack of amorphous Ti₀.₉Lu₀.₁O₁.₉₅ and monolayer MoSe₂, with two interfaces", "formula": "Lu4Mo12Ti37H8O84Se24", "method": "A stack is periodic, with one perfect trigonal prismatic sheet of 12 formula units between the two faces of a film of the insulator. The film was melted and quenched alone by the learned potential PET-MAD, with every mass set to 25 u, and four hydrogens on each face, which extra anions balance (two H₂O in an oxide). Restraints kept it within 21 Å, the anions apart, and each hydrogen on an anion near its face. That potential, with D3's dispersion, laid the sheet on the film and set the stack's height. Then r²SCAN+rVV10 relaxed its atoms for up to about eight steps at Γ, and r²SCAN at one other k-point lined up the sheet and the film's middle by the potentials at their atoms. The insulator's edges are medians over 6 cells of the glass alone, which PET-MAD quenched and r²SCAN relaxed. They are from PBE0 with 1/ε∞ of exact exchange, in one snapshot of PET-MAD's zero-point and 300 K vibrations. The sheet is cut from the 2H crystal, as r²SCAN+rVV10 relaxes that. Its edges are the free sheet's in HSE06, each moved as spin–orbit coupling moves r²SCAN's. The code is our DFT code, but for the crystal, the spin–orbit shifts and the glass's ε∞, which are VASP's.", "check_against_measurements": {"summary": "This method failed its check, against 20 barriers for holes by photoemission on MoS₂ and WS₂ of one or more layers. A change of insulator was 1.31 eV off (root mean square), where 0.5 was allowed and predicting no change gives 1.28. The values were 1.0 eV off, and the worst, one each of TiO₂ and ZnO, 2.5 eV. Three changes of channel on silica were 0.95 eV off, against 0.57. Six conduction edges by internal photoemission were from 0.4 eV too low to 1.4 eV too high. These figures are from before hydrogen was tethered to the anions in the melt. The channel's gap, which the barrier for electrons subtracts, is unchecked, as are the density, the permittivity and the bonds.", "properties": {}}, "caveats": ["The barriers rest on the dipoles of the film's faces, which the potential and the assumed amount of hydrogen set, and the standard errors leave that out. The potential feels no long-range field, and nothing keeps a film unpolarised. So a stack's barriers are for the film's middle, between faces whose own can differ by 2 eV. An insulator that is grown on a sheet may meet it quite differently, and its screening of the sheet's gap isn't included.", "A stack has a gap if r²SCAN gives it over 0.3 eV at its one k-point. The others are averaged in, and the mean is unsound if they are the majority.", "By our own rule, a cell is partly crystallised if its cations' strongest Bragg peak is over half a perfect crystal's. Glassy ones have 0.15 to 0.4 of it, and some lie between.", "The hybrid's gaps of these glasses can miss those of real films by about 2 eV either way. Silica's is 9.9 eV against a measured 8.9 (Afanas'ev and Stesmans, 2000).", "The quick quench leaves defects in some films, such as molecules of water, or silicon with under four anions."], "this_stack": {"electron_barrier_ev": 0.29, "hole_barrier_ev": 2.641, "r2scan_gap_at_one_k_point_ev": 1.37}, "mean_of_all_stacks": {"electron_barrier_ev": 0.2, "hole_barrier_ev": 2.732, "percent_with_a_gap": 100.0}, "partly_crystallised": false, "strongest_bragg_peak_of_the_cations": 0.216, "closest_pair_across_without_hydrogen": {"atoms": "Se–O", "angstrom": 3.05}, "hydrogens_on_no_anion": 0, "oxygens_with_two_or_more_hydrogens": 0, "quench_ps": 15.0, "structure_from_learned_potential": {"lattice_angstrom": [[11.46, 0.0, 0.0], [-5.73, 9.924, 0.0], [0.0, 0.0, 23.375]], "sites_fractional": [["Mo", 0.1842, 0.687, 0.0727], ["Se", 0.8497, 0.3525, 0.0023], ["Se", 0.8516, 0.3541, 0.1444], ["Mo", 0.3508, 0.0193, 0.0732], ["Se", 0.0167, 0.6862, 0.0019], ["Se", 0.0166, 0.688, 0.1425], ["Mo", 0.1857, 0.1862, 0.073], ["Se", 0.849, 0.8523, 0.0021], ["Se", 0.8521, 0.8538, 0.1447], ["Mo", 0.3501, 0.5182, 0.0737], ["Se", 0.0175, 0.1862, 0.0027], ["Se", 0.019, 0.1872, 0.1425], ["Mo", 0.5166, 0.8528, 0.0743], ["Se", 0.1844, 0.5195, 0.0021], ["Se", 0.1836, 0.5205, 0.1434], ["Mo", 0.517, 0.3525, 0.0735], ["Se", 0.1849, 0.0198, 0.0018], ["Se", 0.1837, 0.0191, 0.1433], ["Mo", 0.6857, 0.6866, 0.0743], ["Se", 0.3511, 0.3522, 0.0027], ["Se", 0.3503, 0.3522, 0.1444], ["Mo", 0.8506, 0.0184, 0.0735], ["Se", 0.5182, 0.6861, 0.0051], ["Se", 0.5171, 0.6854, 0.1448], ["Mo", 0.6839, 0.187, 0.0738], ["Se", 0.3518, 0.8531, 0.0023], ["Se", 0.3489, 0.8525, 0.1444], ["Mo", 0.8497, 0.5193, 0.0731], ["Se", 0.5178, 0.1864, 0.0025], ["Se", 0.5165, 0.1859, 0.1444], ["Mo", 0.0165, 0.8538, 0.0724], ["Se", 0.6833, 0.5199, 0.0027], ["Se", 0.6836, 0.5186, 0.1443], ["Mo", 0.0175, 0.3539, 0.073], ["Se", 0.6829, 0.0194, 0.004], ["Se", 0.6843, 0.0199, 0.1445], ["Ti", 0.1979, 0.0463, 0.3097], ["O", 0.9698, 0.2113, 0.4898], ["O", 0.0786, 0.8748, 0.2805], ["O", 0.5866, 0.7225, 0.5649], ["O", 0.3605, 0.5127, 0.5532], ["O", 0.0089, 0.9978, 0.457], ["O", 0.6989, 0.2752, 0.6494], ["Lu", 0.4675, 0.7849, 0.5073], ["Ti", 0.6963, 0.372, 0.7246], ["O", 0.9884, 0.7792, 0.727], ["Ti", 0.0515, 0.1973, 0.2855], ["Ti", 0.4795, 0.4381, 0.5509], ["Ti", 0.8526, 0.3874, 0.4144], ["O", 0.8314, 0.0418, 0.4088], ["O", 0.0829, 0.3603, 0.2571], ["O", 0.5813, 0.8363, 0.8918], ["O", 0.499, 0.954, 0.8093], ["O", 0.8862, 0.3911, 0.3375], ["O", 0.4613, 0.1513, 0.4436], ["Ti", 0.9218, 0.1251, 0.5559], ["Ti", 0.6625, 0.0362, 0.4285], ["O", 0.5379, 0.9958, 0.4926], ["O", 0.8225, 0.9377, 0.5299], ["O", 0.2852, 0.6454, 0.4649], ["Ti", 0.1167, 0.9633, 0.7165], ["O", 0.4723, 0.672, 0.7871], ["O", 0.3374, 0.7433, 0.7249], ["O", 0.402, 0.5184, 0.893], ["Ti", 0.5321, 0.5642, 0.7422], ["O", 0.663, 0.5429, 0.5759], ["O", 0.011, 0.6805, 0.3705], ["O", 0.7921, 0.0882, 0.6867], ["Ti", 0.5178, 0.8494, 0.7416], ["O", 0.394, 0.1537, 0.8144], ["O", 0.4498, 0.3691, 0.4796], ["O", 0.5762, 0.4307, 0.7553], ["O", 0.5552, 0.0192, 0.3711], ["O", 0.2624, 0.1045, 0.3865], ["Ti", 0.8934, 0.2466, 0.7277], ["Ti", 0.7313, 0.4295, 0.5944], ["O", 0.7084, 0.9325, 0.7821], ["O", 0.6683, 0.6394, 0.8421], ["O", 0.0807, 0.2857, 0.7063], ["Ti", 0.0606, 0.4364, 0.3222], ["O", 0.6268, 0.8449, 0.4464], ["O", 0.5045, 0.2097, 0.7195], ["Ti", 0.057, 0.6838, 0.5525], ["Ti", 0.1243, 0.9654, 0.5671], ["Ti", 0.2394, 0.6292, 0.7892], ["O", 0.1701, 0.4516, 0.807], ["O", 0.0938, 0.6648, 0.6481], ["Ti", 0.3946, 0.0233, 0.3805], ["O", 0.1306, 0.5668, 0.5571], ["Lu", 0.308, 0.8663, 0.6473], ["O", 0.7623, 0.115, 0.5792], ["O", 0.8307, 0.5435, 0.775], ["O", 0.7902, 0.7189, 0.4877], ["Ti", 0.6463, 0.1022, 0.6353], ["O", 0.818, 0.6186, 0.2728], ["O", 0.515, 0.9932, 0.7008], ["O", 0.1978, 0.5895, 0.3539], ["O", 0.1967, 0.1747, 0.265], ["O", 0.3511, 0.403, 0.7672], ["O", 0.7578, 0.2741, 0.7619], ["O", 0.1248, 0.1493, 0.8249], ["O", 0.2114, 0.8511, 0.5625], ["O", 0.2822, 0.8546, 0.4051], ["O", 0.0703, 0.0973, 0.5848], ["Ti", 0.8862, 0.6762, 0.431], ["O", 0.0298, 0.0488, 0.3445], ["O", 0.0913, 0.6307, 0.7702], ["O", 0.9449, 0.1987, 0.7928], ["O", 0.883, 0.0766, 0.2604], ["O", 0.2887, 0.0925, 0.5217], ["O", 0.2657, 0.9447, 0.7402], ["O", 0.042, 0.6994, 0.4751], ["O", 0.2925, 0.7074, 0.8595], ["O", 0.388, 0.313, 0.601], ["Ti", 0.7663, 0.7671, 0.563], ["O", 0.0551, 0.319, 0.5896], ["O", 0.3511, 0.0337, 0.3055], ["Ti", 0.5352, 0.6707, 0.8619], ["Ti", 0.7812, 0.9029, 0.6985], ["Ti", 0.3173, 0.2011, 0.4566], ["O", 0.1985, 0.2722, 0.4529], ["Ti", 0.0261, 0.142, 0.4221], ["Lu", 0.1545, 0.429, 0.4988], ["Ti", 0.4289, 0.6368, 0.6184], ["O", 0.9646, 0.4253, 0.6911], ["O", 0.8241, 0.8576, 0.6347], ["Ti", 0.8053, 0.8765, 0.4445], ["O", 0.9618, 0.9927, 0.7335], ["Ti", 0.6675, 0.9902, 0.8499], ["O", 0.9311, 0.8574, 0.8296], ["Ti", 0.1734, 0.671, 0.4166], ["O", 0.7799, 0.4982, 0.4258], ["O", 0.7896, 0.5116, 0.671], ["O", 0.605, 0.284, 0.5446], ["O", 0.2329, 0.1702, 0.718], ["O", 0.1698, 0.9675, 0.6443], ["Ti", 0.822, 0.6974, 0.7918], ["Ti", 0.9755, 0.6092, 0.712], ["O", 0.721, 0.7181, 0.736], ["Ti", 0.9922, 0.6982, 0.2953], ["Ti", 0.3963, 0.265, 0.7595], ["Ti", 0.0907, 0.4823, 0.629], ["Ti", 0.4832, 0.1182, 0.5232], ["O", 0.0569, 0.282, 0.3569], ["Lu", 0.2019, 0.2757, 0.6371], ["O", 0.751, 0.2199, 0.4402], ["O", 0.4942, 0.5522, 0.6702], ["Ti", 0.1533, 0.2988, 0.7769], ["O", 0.8496, 0.0296, 0.8813], ["O", 0.888, 0.5104, 0.5635], ["O", 0.4795, 0.0406, 0.5977], ["O", 0.6997, 0.1539, 0.8752], ["O", 0.0674, 0.5973, 0.2633], ["Ti", 0.4375, 0.0512, 0.7666], ["Ti", 0.953, 0.0263, 0.8148], ["O", 0.9714, 0.8014, 0.5663], ["O", 0.3928, 0.7652, 0.5982], ["O", 0.253, 0.5136, 0.6524], ["O", 0.5913, 0.8161, 0.68], ["O", 0.0263, 0.4664, 0.4401], ["O", 0.8448, 0.7885, 0.3875], ["H", 0.9513, 0.9582, 0.3449], ["H", 0.8177, 0.1018, 0.2495], ["H", 0.1607, 0.6479, 0.2521], ["H", 0.7505, 0.5332, 0.2879], ["H", 0.313, 0.5066, 0.8976], ["H", 0.8915, 0.1183, 0.8984], ["H", 0.3483, 0.804, 0.8627], ["H", 0.7298, 0.225, 0.8467]]}, "structure_after_r2scan": {"lattice_angstrom": [[11.46, 0.0, 0.0], [-5.73, 9.924, 0.0], [0.0, 0.0, 23.375]], "sites_fractional": [["Mo", 0.203, 0.6976, 0.0742], ["Se", 0.8685, 0.3626, 0.0032], ["Se", 0.8688, 0.3624, 0.1463], ["Mo", 0.3693, 0.029, 0.074], ["Se", 0.0351, 0.6962, 0.0031], ["Se", 0.0355, 0.6993, 0.1444], ["Mo", 0.2037, 0.1963, 0.0738], ["Se", 0.8681, 0.8623, 0.0028], ["Se", 0.8703, 0.8639, 0.1462], ["Mo", 0.3687, 0.5278, 0.0747], ["Se", 0.0352, 0.1963, 0.0032], ["Se", 0.0367, 0.1956, 0.1444], ["Mo", 0.535, 0.8622, 0.0746], ["Se", 0.2015, 0.5292, 0.0041], ["Se", 0.2021, 0.5301, 0.1454], ["Mo", 0.535, 0.3621, 0.0745], ["Se", 0.2032, 0.0298, 0.0024], ["Se", 0.2032, 0.0299, 0.1448], ["Mo", 0.7044, 0.6963, 0.0752], ["Se", 0.3696, 0.3623, 0.0031], ["Se", 0.3685, 0.3616, 0.146], ["Mo", 0.8685, 0.0283, 0.0744], ["Se", 0.5372, 0.6944, 0.0051], ["Se", 0.5359, 0.6954, 0.1458], ["Mo", 0.7025, 0.1969, 0.0747], ["Se", 0.3697, 0.8627, 0.0028], ["Se", 0.3688, 0.863, 0.1457], ["Mo", 0.869, 0.5287, 0.0747], ["Se", 0.5362, 0.1964, 0.003], ["Se", 0.5348, 0.1954, 0.1457], ["Mo", 0.0355, 0.8645, 0.0737], ["Se", 0.7028, 0.5292, 0.0036], ["Se", 0.7018, 0.5278, 0.1456], ["Mo", 0.0346, 0.3628, 0.0747], ["Se", 0.7015, 0.0297, 0.0042], ["Se", 0.7019, 0.0291, 0.1455], ["Ti", 0.2014, 0.0513, 0.3114], ["O", 0.9779, 0.2132, 0.4932], ["O", 0.0885, 0.8789, 0.2818], ["O", 0.5769, 0.6785, 0.5661], ["O", 0.3576, 0.5329, 0.5319], ["O", 0.0107, 0.9897, 0.4636], ["O", 0.6937, 0.2623, 0.6508], ["Lu", 0.4577, 0.7617, 0.5056], ["Ti", 0.6932, 0.3726, 0.7259], ["O", 0.9899, 0.7831, 0.715], ["Ti", 0.0475, 0.1969, 0.2894], ["Ti", 0.497, 0.4737, 0.5439], ["Ti", 0.8366, 0.3715, 0.4136], ["O", 0.8325, 0.0356, 0.4157], ["O", 0.0685, 0.3559, 0.2623], ["O", 0.5721, 0.8434, 0.8924], ["O", 0.501, 0.9594, 0.8075], ["O", 0.8598, 0.3627, 0.3382], ["O", 0.4629, 0.148, 0.4452], ["Ti", 0.9143, 0.1166, 0.5568], ["Ti", 0.657, 0.0253, 0.4315], ["O", 0.5248, 0.9763, 0.4921], ["O", 0.8118, 0.9188, 0.5331], ["O", 0.2799, 0.6528, 0.4552], ["Ti", 0.1162, 0.9625, 0.7115], ["O", 0.4673, 0.6812, 0.7924], ["O", 0.3383, 0.742, 0.7232], ["O", 0.3743, 0.5275, 0.8945], ["Ti", 0.5153, 0.5637, 0.7498], ["O", 0.6775, 0.533, 0.5716], ["O", 0.998, 0.6716, 0.3666], ["O", 0.8018, 0.0981, 0.6878], ["Ti", 0.521, 0.8546, 0.7419], ["O", 0.3843, 0.1522, 0.8135], ["O", 0.4615, 0.3774, 0.4785], ["O", 0.569, 0.4329, 0.7522], ["O", 0.5551, 0.0146, 0.3726], ["O", 0.2644, 0.1087, 0.3889], ["Ti", 0.8964, 0.2527, 0.7282], ["Ti", 0.729, 0.4098, 0.5946], ["O", 0.7096, 0.9352, 0.7826], ["O", 0.6446, 0.6263, 0.8436], ["O", 0.0906, 0.2941, 0.7144], ["Ti", 0.0431, 0.4277, 0.3279], ["O", 0.6222, 0.8321, 0.4469], ["O", 0.5048, 0.2111, 0.7212], ["Ti", 0.0649, 0.684, 0.5506], ["Ti", 0.121, 0.9635, 0.5637], ["Ti", 0.2351, 0.6426, 0.7895], ["O", 0.1625, 0.4665, 0.811], ["O", 0.0886, 0.6622, 0.6404], ["Ti", 0.3987, 0.0283, 0.3795], ["O", 0.1262, 0.5546, 0.5477], ["Lu", 0.3042, 0.8573, 0.6464], ["O", 0.7459, 0.0917, 0.5772], ["O", 0.8263, 0.5477, 0.7718], ["O", 0.7893, 0.7086, 0.4883], ["Ti", 0.6432, 0.0881, 0.6373], ["O", 0.8145, 0.646, 0.2718], ["O", 0.5073, 0.9937, 0.7018], ["O", 0.1893, 0.5926, 0.3473], ["O", 0.196, 0.1796, 0.2692], ["O", 0.3444, 0.4019, 0.7744], ["O", 0.7619, 0.2814, 0.7634], ["O", 0.1235, 0.1494, 0.8256], ["O", 0.2142, 0.8457, 0.556], ["O", 0.2699, 0.8594, 0.3978], ["O", 0.0672, 0.0908, 0.5843], ["Ti", 0.8777, 0.665, 0.4291], ["O", 0.0295, 0.0429, 0.3488], ["O", 0.0892, 0.6416, 0.7646], ["O", 0.9417, 0.1993, 0.7955], ["O", 0.8804, 0.0675, 0.2667], ["O", 0.2944, 0.0983, 0.525], ["O", 0.26, 0.9407, 0.7381], ["O", 0.0316, 0.686, 0.4728], ["O", 0.2816, 0.7255, 0.8589], ["O", 0.3892, 0.3769, 0.6007], ["Ti", 0.7699, 0.7542, 0.5656], ["O", 0.0074, 0.2823, 0.6017], ["O", 0.3635, 0.0539, 0.306], ["Ti", 0.5222, 0.6742, 0.8684], ["Ti", 0.7828, 0.899, 0.6998], ["Ti", 0.3286, 0.2068, 0.4581], ["O", 0.2025, 0.2692, 0.4535], ["Ti", 0.0269, 0.1308, 0.4261], ["Lu", 0.1643, 0.4384, 0.483], ["Ti", 0.3951, 0.6026, 0.6128], ["O", 0.9643, 0.428, 0.6899], ["O", 0.822, 0.8429, 0.637], ["Ti", 0.8003, 0.8658, 0.4475], ["O", 0.9681, 0.9988, 0.7321], ["Ti", 0.6697, 0.9953, 0.8501], ["O", 0.921, 0.8503, 0.8251], ["Ti", 0.165, 0.6767, 0.4081], ["O", 0.7692, 0.4863, 0.4256], ["O", 0.7819, 0.5033, 0.669], ["O", 0.6025, 0.2657, 0.5463], ["O", 0.2433, 0.1725, 0.7104], ["O", 0.175, 0.966, 0.6386], ["Ti", 0.7996, 0.6869, 0.7969], ["Ti", 0.9703, 0.6128, 0.7073], ["O", 0.7115, 0.7186, 0.7389], ["Ti", 0.9866, 0.7004, 0.2911], ["Ti", 0.3912, 0.2657, 0.7587], ["Ti", 0.0494, 0.4586, 0.6171], ["Ti", 0.4773, 0.102, 0.5248], ["O", 0.0539, 0.2771, 0.3616], ["Lu", 0.1889, 0.2709, 0.6398], ["O", 0.7452, 0.2077, 0.4459], ["O", 0.4726, 0.58, 0.681], ["Ti", 0.1467, 0.3103, 0.7868], ["O", 0.8468, 0.0222, 0.8809], ["O", 0.8967, 0.4742, 0.5731], ["O", 0.4746, 0.0268, 0.5986], ["O", 0.7018, 0.1583, 0.8753], ["O", 0.0287, 0.5704, 0.2643], ["Ti", 0.4314, 0.0508, 0.7663], ["Ti", 0.9529, 0.0276, 0.8138], ["O", 0.9721, 0.7918, 0.5658], ["O", 0.3889, 0.7505, 0.5977], ["O", 0.2239, 0.4853, 0.6372], ["O", 0.6092, 0.8534, 0.6778], ["O", 0.02, 0.4594, 0.4276], ["O", 0.8409, 0.7848, 0.3889], ["H", 0.9497, 0.9538, 0.3455], ["H", 0.8097, 0.0833, 0.2536], ["H", 0.0974, 0.5855, 0.2366], ["H", 0.742, 0.554, 0.2735], ["H", 0.2946, 0.5314, 0.9052], ["H", 0.8908, 0.1006, 0.9055], ["H", 0.3404, 0.8204, 0.8663], ["H", 0.7419, 0.2329, 0.8483]]}, "definitions": "The barrier for holes is the channel's valence edge less the insulator's, and that for electrons is the insulator's conduction edge less the channel's. By our own rule, the glass's valence edge passes over one filled level for every 20 anions, which in oxides usually puts it 0.2 to 0.7 eV under the highest, and with nitrogen can put it further. Its conduction edge passes over up to as many empty levels that are spread over fewer than ten atoms.", "run_times": ["r²SCAN and HSE06 on the channel in our DFT code, 2 runs (3 to 12 atoms): 10 to 58 s each on 16 vCPUs (AMD EPYC).", "melt, quench and vibrations of the glass with PET-MAD, 6 runs (106 atoms): 2,123 to 3,692 s each on 4 vCPUs (AMD EPYC).", "r²SCAN relaxation of the glass in our DFT code, 6 runs (106 atoms): 221 to 497 s each on 16 vCPUs (AMD EPYC).", "levels of the glass in our DFT code, once with HSE06 and twice with dielectric-dependent PBE0, 6 runs (106 atoms): 310 to 651 s each on 16 vCPUs (AMD EPYC, Intel Xeon).", "melt and quench of the film with PET-MAD, 16 runs (133 atoms): 1,618 to 2,297 s each on 4 vCPUs (AMD EPYC).", "relaxation of the sheet on the film with PET-MAD and D3, 16 runs (169 atoms): 446 to 857 s each on 4 vCPUs (AMD EPYC).", "r²SCAN+rVV10 relaxation of the stack in our DFT code, 15 runs (169 atoms): 89 to 250 s each on 16 vCPUs (AMD EPYC).", "r²SCAN+rVV10 relaxation of the stack in our DFT code, with no result as it stopped with an error, 2 runs: 233 to 266 s each on 16 vCPUs (AMD EPYC, Intel Xeon)."]}